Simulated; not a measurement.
{"material": "amorphous MgAl₂O₄", "defect": "N in place of O", "method": "These results are calculated by density functional theory, in the hybrid HSE06 unless a key names another functional. The film is modelled by 6 periodic cells, with no surface, which were chosen from 8 for a low energy and a wide gap. First the learned potential PET-MAD-S 1.6 quenched them from the melt at about 60 K/ps, with springs to keep hot anions from pairing. r²SCAN then aged each by keeping whichever of over 100 local disturbances lowered it, and r²SCAN+rVV10 relaxed it to zero stress. Plain r²SCAN then relaxed its atoms once more. Each site is a random O atom of a cell. The film only relaxes about the defect, and isn't melted or annealed with it, so an impurity that was there during growth may be bonded otherwise. Our plane-wave PAW DFT code relaxed each charge at fixed volume and spin, first in r²SCAN (500 eV) from distorted starts and from the neighbouring charges' structures, and then in HSE06 (450 eV) from the best of those, at the k-point (¼, ¼, ¼), with Γ too for the band edges. Spin–orbit coupling and zero-point motion are left out. Charged cells have Kumagai and Oba's correction, and vertical levels that of Gake et al., both in our own code, with the film's dielectric constants from perturbation theory in r²SCAN, at Γ in one to three of its cells.", "known_error": "In our tests, mostly on vacancies, H and main-group guests in oxides and nitrides, a site's thermodynamic level in HSE06 moved by 0.05 eV in VASP at the same structures (root mean square), by 0.2 in a cell four times as large, and by 0.2 with 60% more starts, which moved a mean of six sites by 0.1. Most hardly moved, and a few by 1 eV or more. Those starts moved HSE06's vertical levels by 0.4 eV, and formation energies in both HSE06 and r²SCAN by 0.2, apart from two sites in Si₃N₄. Where we compared them, HSE06's gaps of such cells lay from about 1.5 eV under measured ones (SiO₂ and AlN) to about 1 over (Nb₂O₅), so whether a level near an edge is in a real film's gap isn't settled.", "check_against_measurements": "In HSE06, eleven vertical levels in amorphous oxides were 0.9 eV from measured absorption, photoemission and detrapping energies (root mean square), which misses our bar of 0.6, though an absorption also has the attraction that these leave out. The error in a change was 1.2 eV, against 2.1 for predicting none. HSE06's thermodynamic levels in two silicate glasses failed against redox potentials in melts: under 80% of pairs were in order, and changes were worse than predicting none. A melt compensates each charge and these cells don't, and the errors follow the defect's charge, by about 1 eV for each unit.", "definitions": "A level is the Fermi level at which two relaxed charges are equal in energy, whatever barrier lies between them. A vertical level keeps the atoms of its first charge, and has no attraction between electron and hole. Each method's edges are its own highest filled and lowest empty levels of the same cell with nothing added. They can be tail states, and they and the film's own traps can lie on the miscoordinated atoms that a fast quench leaves. U is the level at which a charge gains an electron less that at which it loses one. It is given only at sites where every carrier is on or beside the defect, so its mean needn't be the difference of the mean levels. A carrier counts as spread if under about half of it lies in a sphere of 15 atoms' volume. So small a cell can't hold a shallow, hydrogen-like state. A state with no unpaired electron is spin-restricted. Each method has its own state of each charge, which is the lowest that it found, except that one with a spread carrier has to be 0.7 eV lower to count, and one with a carrier trapped elsewhere 0.5 eV. Charges that weren't tried can be lower, as the film itself can trap further carriers. A bond is any contact within 0.45 Å of the covalent radii's sum that no third atom bridges at over 80°. Formation energies have the Fermi level at the method's own valence edge, and exchange atoms with N₂ molecules and O₂ molecules. They leave out what the glass itself gained, where undoing the defect shows a gain.", "charges_tried": ["+1", "0", "−1"], "sites": 6, "levels": [{"charges": "+1/0", "above_valence_edge_in_hse06_ev": {"mean": 1.59, "standard_deviation": 0.33, "sites": 6}, "below_conduction_edge_in_hse06_ev": {"mean": 3.58, "standard_deviation": 0.33, "sites": 6}, "above_valence_edge_by_site_in_hse06_ev": [1.66, 1.71, 2.02, 1.04, 1.42, 1.72], "above_valence_edge_in_r2scan_ev": {"mean": 0.53, "standard_deviation": 0.31, "sites": 6}}, {"charges": "0/−1", "above_valence_edge_in_hse06_ev": {"mean": 1.93, "standard_deviation": 0.41, "sites": 6}, "below_conduction_edge_in_hse06_ev": {"mean": 3.24, "standard_deviation": 0.48, "sites": 6}, "above_valence_edge_by_site_in_hse06_ev": [1.82, 1.57, 2.69, 2.05, 1.62, 1.86], "above_valence_edge_in_r2scan_ev": {"mean": 1.15, "standard_deviation": 0.39, "sites": 6}}, {"charges": "+1/−1", "above_valence_edge_in_hse06_ev": {"mean": 1.76, "standard_deviation": 0.31, "sites": 6}, "below_conduction_edge_in_hse06_ev": {"mean": 3.41, "standard_deviation": 0.35, "sites": 6}, "above_valence_edge_by_site_in_hse06_ev": [1.74, 1.64, 2.35, 1.55, 1.52, 1.79], "above_valence_edge_in_r2scan_ev": {"mean": 0.84, "standard_deviation": 0.3, "sites": 6}}], "vertical_levels": [{"from_charge": "0", "to_charge": "+1", "above_valence_edge_in_hse06_ev": {"mean": -0.16, "sites": 1}, "below_conduction_edge_in_hse06_ev": {"mean": 5.3, "sites": 1}, "above_valence_edge_by_site_in_hse06_ev": [null, null, -0.16, null, null, null], "notes_on_hse06": ["At 5 of the 6 sites there is no value, as a carrier lay away from the defect, the orbital nearest the gap wasn't the defect's, the changed state wasn't found on it, or a calculation failed. The mean leaves such sites out.", "At 1 of the 6 sites it lies within the valence band."]}, {"from_charge": "0", "to_charge": "−1", "above_valence_edge_in_hse06_ev": {"mean": 3.75, "standard_deviation": 0.39, "sites": 6}, "below_conduction_edge_in_hse06_ev": {"mean": 1.42, "standard_deviation": 0.49, "sites": 6}, "above_valence_edge_by_site_in_hse06_ev": [3.46, 3.48, 4.18, 4.08, 3.29, 4.02]}, {"from_charge": "−1", "to_charge": "0", "above_valence_edge_in_hse06_ev": {"mean": 0.4, "standard_deviation": 0.47, "sites": 5}, "below_conduction_edge_in_hse06_ev": {"mean": 4.74, "standard_deviation": 0.46, "sites": 5}, "above_valence_edge_by_site_in_hse06_ev": [0.42, null, 1.2, 0.11, 0.1, 0.18], "notes_on_hse06": ["At 1 of the 6 sites there is no value, as a carrier lay away from the defect, the orbital nearest the gap wasn't the defect's, the changed state wasn't found on it, or a calculation failed. The mean leaves such sites out."]}], "u_by_charge_in_hse06_ev": {"0": {"mean": 0.34, "standard_deviation": 0.42, "sites": 6}}, "states_in_hse06": [{"charge": "+1", "sites_by_where_its_carriers_lie": {"on or beside the defect": 6}, "sites_where_it_is_the_lowest_of_the_charges_tried_somewhere_in_the_gap": 6, "sites_by_unpaired_electrons": {"0": 6}, "sites_with_a_new_bond_between_anions": {"N–O": 6}, "bonds_of_the_added_N": {"Al": {"mean_number": 2.3, "mean_length_angstrom": 1.9}, "O": {"mean_number": 1.0, "mean_length_angstrom": 1.52}, "Mg": {"mean_number": 0.8, "mean_length_angstrom": 2.1}}, "formation_energy_in_hse06_ev": {"mean": 3.99, "standard_deviation": 0.37, "sites": 6}, "formation_energy_in_r2scan_ev": {"mean": 4.99, "standard_deviation": 0.37, "sites": 6}}, {"charge": "0", "sites_by_where_its_carriers_lie": {"on or beside the defect": 6}, "sites_where_it_is_the_lowest_of_the_charges_tried_somewhere_in_the_gap": 5, "sites_by_unpaired_electrons": {"1": 6}, "sites_by_element_with_most_spin": {"N": 6}, "spin_on_the_added_N_where_the_state_has_unpaired_electrons": {"mean": 0.82, "standard_deviation": 0.05, "sites": 6}, "bonds_of_the_added_N": {"Al": {"mean_number": 2.3, "mean_length_angstrom": 1.88}, "Mg": {"mean_number": 1.2, "mean_length_angstrom": 2.14}}, "formation_energy_in_hse06_ev": {"mean": 5.59, "standard_deviation": 0.22, "sites": 6}, "formation_energy_in_r2scan_ev": {"mean": 5.52, "standard_deviation": 0.23, "sites": 6}}, {"charge": "−1", "sites_where_it_is_the_lowest_of_the_charges_tried_somewhere_in_the_gap": 6, "sites_by_unpaired_electrons": {"0": 6}, "bonds_of_the_added_N": {"Al": {"mean_number": 2.8, "mean_length_angstrom": 1.85}, "Mg": {"mean_number": 1.2, "mean_length_angstrom": 2.07}}, "formation_energy_in_hse06_ev": {"mean": 7.52, "standard_deviation": 0.59, "sites": 6}, "formation_energy_in_r2scan_ev": {"mean": 6.67, "standard_deviation": 0.58, "sites": 6}}], "film": {"cells": 6, "atoms_in_a_cell": {"Al": 30, "Mg": 15, "O": 60}, "atoms_of_all_its_cells_by_number_of_bonds_in_r2scan": {"Al": {"4": 115, "5": 57, "6": 8}, "Mg": {"4": 20, "5": 57, "6": 13}, "O": {"2": 4, "3": 202, "4": 148, "5": 6}}, "density_in_r2scan_rvv10_g_per_cm3": 3.08, "static_dielectric_constant_in_r2scan": 8.49, "electronic_dielectric_constant_in_r2scan": 2.8, "gap_in_hse06_ev": 5.17, "gap_in_r2scan_ev": 4.1, "cells_found_to_trap_one_hole_stably_with_nothing_added_in_hse06": "6 of 6", "level_of_that_hole_above_valence_edge_in_hse06_ev": {"mean": 0.69, "standard_deviation": 0.19, "sites": 6}, "cells_found_to_trap_one_electron_stably_with_nothing_added_in_hse06": "1 of 6"}, "run_times": ["a batch of r²SCAN relaxations in our DFT code, 80 runs (105 atoms): 10 to 613 s each on 16 vCPUs (AMD EPYC).", "a batch of r²SCAN single points in our DFT code, 6 runs (105 atoms): 8 to 11 s each on 16 vCPUs (AMD EPYC).", "a batch of HSE06 relaxations in our DFT code, 34 runs (2 to 105 atoms): 13 to 552 s each on 16 vCPUs (AMD EPYC).", "a batch of HSE06 single points in our DFT code, 12 runs (105 atoms): 19 to 564 s each on 16 vCPUs (AMD EPYC)."]}